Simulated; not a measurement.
{"formula": "La3Ga11", "space_group": "Immm", "property": "orbital make-up of the electronic states", "method": {"name": "r²SCAN, with Löwdin's projections of the states", "program": "our DFT code", "known_error": "In our tests on 61 crystals, our DFT code and VASP agreed within 0.05 eV on a centre and 1 point on a share nine times in ten, but another choice of orbitals often changes a share by 10 to 60% of itself, and typically moves a centre by 0.1 eV, or by 0.3 for an early metal's d and 0.7 for a metal's p."}, "notes": ["Our DFT code projects the states on free atoms' orbitals, made orthogonal by Löwdin's method, and our own script averages over energy, so counts and shares are approximate.", "A shell's centre is the mean energy of the middle 80% of its filled states, over all its element's atoms, and its marks are the means around their 10% and 90% points. Its count includes its share of the bonds, so a formally empty shell has one too.", "Energies are from the Fermi level, and states are counted down to −12 eV, or −17 for La 5d, Ga 4s and Ga 4p. A shell may have gaps between its marks, so its centre is a mean and needn't be a level. Weight in a distant band can pull a mark far out, and the centre too.", "Densities of states are of both spins, and are converged to about 5%, except beside narrow peaks and in dips. Those at the Fermi level are averaged over about 0.1 eV, so beside a steep edge they take in its tail.", "The rest of the states lies in shells that aren't named, such as most elements' outer s, or in no orbital, as between the atoms. Most metals' empty p shells aren't projected on, so their neighbours' counts and shares take in part of that weight.", "The d shell of La is wide enough to take in part of the neighbours' states, so its weight in the filled states and at the Fermi level can be too high.", "The f shell of La is empty in the free atom, so its count is mixed in from other states, and its weight in the filled states and at the Fermi level depends much on the projection."], "structure": {"cell": {"a": 4.401, "b": 9.99, "c": 13.104}, "sites": [["La", "2a", 0, 0, 0], ["La", "4i", 0, 0, 0.3239], ["Ga", "2d", 0.5, 0, 0.5], ["Ga", "4h", 0, 0.2215, 0.5], ["Ga", "8l", 0, 0.2675, 0.1471], ["Ga", "8l", 0, 0.3713, 0.3349]], "relaxed_in": "r²SCAN", "starting_structure": "a calculated one from the Alexandria database"}, "values": {"filled_shells": {"La 5d": {"electrons_per_atom": 2.2, "centre_eV": -2.72, "lower_mark_eV": -7.4, "upper_mark_eV": -0.6}, "La 4f": {"electrons_per_atom": 0.2, "centre_eV": -1.63, "lower_mark_eV": -5.0, "upper_mark_eV": -0.2}, "Ga 4s": {"electrons_per_atom": 1.1, "centre_eV": -6.46, "lower_mark_eV": -9.7, "upper_mark_eV": -2.1}, "Ga 4p": {"electrons_per_atom": 1.9, "centre_eV": -3.52, "lower_mark_eV": -8.2, "upper_mark_eV": -1.0}}, "states_at_the_fermi_level_per_eV_per_atom": 0.27, "mean_states_per_eV_per_atom_in_ranges_from_the_fermi_level": {"−1.5 to 0 eV": 0.35, "−0.3 to 0 eV": 0.28, "0 to 0.3 eV": 0.3, "0 to 1.5 eV": 0.55}, "shares_at_the_fermi_level_percent": {"Ga 4p": 47, "La 5d": 25, "Ga 4s": 16, "La 4f": 9, "the rest": 4}, "states_at_the_fermi_level_per_eV_per_atom_of_its_element": {"La 5d": 0.31, "La 4f": 0.11, "Ga 4s": 0.053, "Ga 4p": 0.16}}, "ground_state": {"method": "r²SCAN", "program": "our DFT code", "energy_above_hull_meV_per_atom": 32, "magnetic_order": "none"}, "notes_on_the_results": {"notes": ["Within 1.5 eV of the Fermi level the density of states, per eV and atom and averaged over about 0.1 eV, is highest (0.90) at the upper end of that range. Within 1.5 eV of the Fermi level it is lowest (0.26) at −0.35 eV."]}, "run_times": {"this_property": ["Our DFT code, r²SCAN single point with density of states (14 atoms, 9×9×9 k-mesh, 16×16×16 k-mesh for the density of states): 2.5 min on 16 vCPUs (AMD EPYC)."]}}